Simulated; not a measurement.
{"formula": "RuPt", "space_group": "R-3m", "property": "relaxed structure and formation energy", "method": {"name": "r²SCAN", "program": "dft", "known_error": "On alloys and other crystals with few anions or none in our tests, it missed measured formation enthalpies by 0.05 eV per atom and volumes by 1.5% on average. Its competing phases and elements may have used any of our builds. Put on one zero, their energies agreed within 0.13 meV per atom in nine of ten, but about one magnetic run in fifty ended in another state."}, "notes": ["A learned potential took the relaxation's first steps, and DFT finished it. No distortion of lower symmetry was looked for, except any that an order of spins or orbitals brings, so the crystal may be unstable against one.", "The values with spin–orbit coupling rest on a further run, with no atom moved. All the others leave it out.", "The hull is built from a list of measured and predicted phases of these elements, in the same method. Most of those were relaxed by a learned potential and then loosely by DFT, which in a few left the potential's cell as it was.", "In our tests the cohesive energies of 22 transition metals missed by 0.4 eV per atom on average, and a compound carries its elements' errors in proportion.", "The states at the Fermi level are averaged over about 0.1 eV.", "The formation energy is relative to hcp Ru and fcc Pt."], "structure": {"cell": {"a": 2.717, "c": 27.117}, "sites": [["Ru", "6c", 0, 0, 0.1292], ["Pt", "6c", 0, 0, 0.3778]], "relaxed_in": "r²SCAN", "before_relaxation": {"source": "a calculated one from the Alexandria database", "space_group": "R-3m", "cell": {"a": 2.746, "c": 27.248}, "sites": [["Ru", "6c", 0, 0, 0.1288], ["Pt", "6c", 0, 0, 0.3776]]}}, "values": {"formation_energy_eV_per_atom": -0.011, "energy_above_hull_meV_per_atom": 26, "cohesive_energy_eV_per_atom": 6.0, "band_gap_eV": 0.0, "states_at_fermi_level_per_eV_per_atom": 0.86, "unenhanced_sommerfeld_coefficient_mJ_per_K2_per_mol_of_atoms": 2.04, "density_g_per_cm3": 17.02, "volume_Å3_per_atom": 14.44, "magnetic_order": "none", "formation_energy_with_spin_orbit_eV_per_atom": -0.003, "band_gap_with_spin_orbit_eV": 0.0, "states_at_fermi_level_with_spin_orbit_per_eV_per_atom": 0.89, "dimensions_of_bonding": 3, "is_polar": false, "nearest_neighbours_Å": {"Ru–Ru": 2.57, "Pt–Pt": 2.72}, "neighbours": {"Ru": "9 Ru (3 at 2.57 and 6 at 2.72 Å) and 3 Pt at 2.78 Å [cuboctahedron]", "Pt": "9 Pt (6 at 2.72 and 3 at 2.88 Å) and 3 Ru at 2.78 Å [cuboctahedron]"}, "lowest_mixture_of_other_formulas": [{"formula": "Ru4Pt3", "space_group": "I4/mmm", "share_of_atoms": 0.778, "formation_energy_eV_per_atom": -0.031, "structure_is_from": "Alexandria"}, {"formula": "RuPt3", "space_group": "P4/nmm", "share_of_atoms": 0.222, "formation_energy_eV_per_atom": -0.016, "structure_is_from": "Alexandria"}], "energy_above_that_mixture_meV_per_atom": 16}, "notes_on_the_results": {"notes": ["The crystal lies 26 meV per atom above another structure of this formula, one from Alexandria in space group P4/nmm. That structure has a formation energy of −0.037 eV per atom and 14.4 Å³ per atom, and is listed with 4 atoms in its primitive cell. On its own mesh of k-points, that structure's gap is zero in r²SCAN.", "No lower state came from starting with parallel or opposed spins."]}, "run_times": {"relaxation_and_ground_state": ["The learned potential PET-MAD, first guess at the structure, which DFT may not use (4 atoms): 14 s on 4 vCPUs (Intel Xeon).", "r²SCAN single point, 9 runs: from 5 s (4 atoms, 169 k-points, spin-polarised) to 10 s (4 atoms, 675 k-points, spin-polarised, light settings) on 4 vCPUs (AMD EPYC), summing to 59 s.", "r²SCAN single point, 2 runs (8 atoms, 392 k-points, spin-polarised, light settings): 10 to 12 s each on 16 vCPUs.", "r²SCAN relaxation (4 atoms, 784 k-points, 5 steps): 9 s on 4 vCPUs (AMD EPYC).", "r²SCAN relaxation (4 atoms, 3,456 k-points, 5 steps): 11 s on 16 vCPUs (AMD EPYC).", "r²SCAN single point with band energies (4 atoms, 784 k-points, bands at 338 k-points): 11 s on 4 vCPUs (AMD EPYC).", "r²SCAN single point with density of states (4 atoms, 2,646 k-points): 12 s on 4 vCPUs (AMD EPYC).", "r²SCAN+SOC single point with density of states (4 atoms, 2,646 k-points): 16 s on 16 vCPUs (AMD EPYC).", "Together these used 20 vCPU-minutes."]}}